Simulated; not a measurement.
{"formula": "Rb2Pt3S4", "space_group": "Fmmm", "property": "point defect", "of": {"defect": "N on S's site"}, "method": {"name": "HSE06 supercell at one k-point, with the atoms held where r²SCAN+rVV10 left them after a search in PBEsol, and corrected for its size", "program": "VASP 6.6.1, with our DFT code for the band gap and the permittivities, and pydefect 0.10.1 for the correction"}, "notes": ["Charges from +1 to −1 were calculated, in a supercell of 54 atoms whose images lie 10.9 Å apart. There, at one mean-value k-point, away from Γ, VASP relaxed ten defect structures with PBEsol, and then, with r²SCAN+rVV10, the best at each charge that the defect held. A relaxation stops, often at its first step in the second functional, once it is predicted to gain under 4 meV more in the first or 8 meV in the second, and that gain is counted. One that runs out of steps may have up to 50 meV left. The size correction (after Kumagai and Oba) uses a static permittivity of 6.9 to 10.1 by axis.", "Only the nearest neighbours are listed, so longer bonds may be left out.", "The remaining notes are on the crystal's structure and ground state.", "The gap in r²SCAN+rVV10 is typically 20 to 30% too narrow, by our tests."], "caution": "Some of these results are doubtful; see the notes after them.", "values": {"host_band_gap_eV": 2.37, "stable_charges": [0, -1], "transition_levels": [{"charges": "0/-1", "above_valence_band_eV": 1.11, "below_conduction_band_eV": 1.25}]}, "structure": {"cell": {"a": 6.344, "b": 10.894, "c": 12.715}, "sites": [["Rb", "8i", 0, 0, 0.3479], ["Pt", "4a", 0, 0, 0], ["Pt", "8e", 0.25, 0.25, 0], ["S", "16m", 0, 0.1671, 0.1172]], "relaxed_in": "r²SCAN+rVV10", "starting_structure": "a measured one from the Crystallography Open Database"}, "ground_state": {"method": "r²SCAN+rVV10", "program": "our DFT code", "energy_above_hull_meV_per_atom": 16, "magnetic_order": "none"}, "notes_on_the_results": {"notes": ["VASP then ran HSE06 on four of the defect's structures and on the perfect cell, with the atoms held. Those are the states that were stable in r²SCAN or might become so, and the hybrid hasn't tested any other charge. The valence-band top is the perfect cell's highest level, moved by r²SCAN's step from its k-point to the true top, and the gap of 2.4 eV is HSE06's by our DFT code. These values leave out spin–orbit coupling, which narrows the ground state's gap by 0.02 eV.", "As the Fermi level rises through the gap, the defect's charge goes from 0 to −1. (0/−1) lies 1.11 eV above the valence-band top and 1.25 eV below the conduction-band bottom. No positive state was found to be stable in the gap (though the crossing (+1/0) lies only 0.08 eV inside the valence band).", "Counting from the valence-band top, the study from r²SCAN+rVV10's energies, in the same gap, has (+1/0) at 0.29 eV; (0/−1) at 1.09 eV.", "At a charge of −1, it has 3 Pt at 2.08 Å, where S had 3 Pt at 2.36 Å, and lies 0.4 Å off the site. At a charge of 0, with one unpaired electron and 54% of the atoms' spin on one N, it has 3 Pt at 2.01 Å, where S had 3 Pt at 2.36 Å, and lies 0.5 Å off the site.", "At a charge of +1, HSE06 leaves a force of 1.4 eV/Å, net of any in the perfect cell, on an atom of a localised state that misses being stable by 0.08 eV, so that state might gain up to some tenths of an eV by relaxing.", "Another form of this crystal is 1 meV per atom lower, so this one may be unstable to a distortion that this supercell can't hold."], "on_the_method": {"known_error": "Only two deep acceptors' levels were checked, which were 0.06 and 0.13 eV deeper than measured."}}, "run_times": {"this_property": ["Our DFT code, r²SCAN single point, 2 runs (9 atoms): 6 s (45 k-points) and 10 s (180 k-points) on 4 vCPUs (AMD EPYC).", "Our DFT code, r²SCAN single point with band energies, 3 runs (9 atoms, 45 k-points): from 6 s (bands at 15 k-points) to 13 s (bands at 60 k-points) on 4 vCPUs (AMD EPYC), summing to 27 s.", "Our DFT code, HSE06 single point with band energies (9 atoms, 45 k-points, bands at 6 k-points): 73 s on 16 vCPUs (Intel Xeon).", "Our DFT code, r²SCAN single point with band energies (9 atoms, 5×5×5 k-mesh, bands at 4 k-points): 12 s on 4 vCPUs (Intel Xeon).", "Our DFT code, r²SCAN DFPT Γ-point phonons, permittivity and Born charges with their ground state (9 atoms, 105 k-points, further k-points of its own for the field's response): 27 s on 16 vCPUs (AMD EPYC).", "pydefect, finite-size charge corrections, 22 runs: 2 to 4 s each on 4 vCPUs (AMD EPYC), summing to 66 s.", "Its runs, timed or not, include those on the perfect crystal, and the semilocal search for the defect's structures."]}}